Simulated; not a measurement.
{"formula": "Cs2Al2Sb2O7", "space_group": "P-3m1", "property": "electronic permittivity and Born charges", "method": {"name": "HSE06 perturbation theory, with the ions held, on the structure from r²SCAN", "program": "dft", "known_error": "In our tests of HSE06 on 19 crystals without moments, the electronic permittivity was typically 2% from the measured one, and at worst 35% too low."}, "notes": ["The indices and the reflectance, at normal incidence, hold well below the gap and above the vibrations, and the polarisability is by Clausius and Mossotti's relation. A single permittivity is a mean over directions, and the single index and the reflectance follow from the mean electronic permittivity. The principal indices are listed lowest first, and the birefringence is their spread.", "Tensors have x along a and y in the plane of a and b, and a Born tensor is that of the atom at its site's listed position, with a row for each direction of the field. An element's sites are numbered in the structure's order.", "The structure's stability wasn't tested in HSE06.", "The values leave out spin–orbit coupling.", "The remaining notes are on the crystal's structure and ground state.", "The gap in r²SCAN is typically 20 to 30% too narrow, by our tests."], "structure": {"cell": {"a": 5.726, "c": 8.96}, "sites": [["Cs", "2d", "1/3", "2/3", 0.4024], ["Al", "2c", 0, 0, 0.1906], ["Sb", "2d", "1/3", "2/3", 0.8546], ["O", "1a", 0, 0, 0], ["O", "6i", 0.1671, 0.8329, 0.7372]], "relaxed_in": "r²SCAN", "starting_structure": "a calculated one from the Materials Project"}, "values": {"electronic_permittivity": 2.96, "refractive_index": 1.72, "principal_refractive_indices": [1.666, 1.746, 1.746], "birefringence": 0.079, "reflectance_below_the_gap": 0.07, "electronic_polarisability_Å3_per_formula_unit": 24.0, "electronic_permittivity_tensor": [[3.05, 0, 0], [0, 3.05, 0], [0, 0, 2.78]], "born_charges_e": [{"site": "Cs", "mean": 1.36, "tensor": [[1.33, 0, 0], [0, 1.33, 0], [0, 0, 1.42]]}, {"site": "Al", "mean": 2.76, "tensor": [[3.13, 0, 0], [0, 3.13, 0], [0, 0, 2.03]]}, {"site": "Sb", "mean": 2.47, "tensor": [[2.67, 0, 0], [0, 2.67, 0], [0, 0, 2.06]]}, {"site": "O1", "mean": -1.87, "tensor": [[-1.73, 0, 0], [0, -1.73, 0], [0, 0, -2.16]]}, {"site": "O2", "mean": -1.88, "tensor": [[-2.48, 0.68, -0.4], [0.68, -1.7, 0.23], [-0.14, 0.08, -1.48]]}]}, "ground_state": {"method": "r²SCAN", "program": "dft", "energy_above_hull_meV_per_atom": 0, "magnetic_order": "none"}, "run_times": {"this_property": ["HSE06 single point (13 atoms, 18 k-points): 8 s on 16 vCPUs (AMD EPYC).", "HSE06 DFPT permittivity and Born charges with their ground state (13 atoms, 18 k-points, further k-points of its own for the field's response): 39 s on 16 vCPUs (AMD EPYC).", "Together these used 13 vCPU-minutes."]}}